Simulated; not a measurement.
{"series": "Core levels after a step on several surfaces: first Sn(NMe₂)₄ binds at X–H and loses NMe₂ as HNMe₂; and in this step H₂O replaces the grafted group's NMe₂ with OH, releasing HNMe₂", "what_changes": "the surface", "about": "These values are gathered from the members' own records, and the series may have further members that aren't given here. A pair of members is compared in the methods that have both. The methods disagree on it if two put it in opposite orders, each by more than any stated margin, and it's otherwise too close to tell if one is within that margin. Signs are counted likewise. A percentage is null where the mean size is within the margin. Agreement between methods doesn't show that they're right.", "quantities": [{"quantity": "Sn 3d5/2 binding energy from the clean face's vacuum level, in eV", "methods_and_checks": ["Plane-wave PAW DFT in VASP 6.6.1, as the difference of total energies with and without a core hole, corrected on a surface for the hole's periodic images. Each functional takes the same structure, which r²SCAN+rVV10 in our DFT code relaxed, mostly from a learned potential's proposal. Each element's binding energies are tied to one measured line, so the functionals' agreement on their size shows little, and it's their changes between members that test them. The runs have a frozen core, and on our test molecules r²SCAN's 2p shifts of Al, Si, P and S were on average 6 to 7% larger than all-electron PySCF's, by up to 0.6 eV, and some metals' were off by as large a share or more. A small shift whose initial- and final-state parts nearly cancel can be off by a larger one. A member with unlike atoms of an element gives the sort that its note names. Unless the quantity names an element, that atom can be of another element from one member to the next, as the one that binds comes first. Outside metals each face has its own zero, its vacuum level, so a change of binding energy between faces includes that of their potentials, and spectra wouldn't show it as it stands. Members can differ in their site and coverage, and their own records have the known errors."], "members": [{"member": "amorphous InGaZnO₄ with 6.9 OH per nm²", "note": "3d5/2 of Sn in C4H13N2OSn, bonded to O and 2 N, and to 3 O of the surface; its sort is unchecked against measurements", "r²SCAN": 490.78, "HSE06": 490.9, "PBEsol": 490.59}, {"member": "hydroxylated bixbyite In₂O₃(111), with 3.4 bridging OH per nm²", "note": "3d5/2 of Sn in C4H13N2OSn, bonded to O and 2 N, and to 2 O of the surface; its sort is unchecked against measurements", "r²SCAN": 490.38, "HSE06": 490.47, "PBEsol": 490.25}, {"member": "hydroxylated monoclinic HfO₂(-111), with 2.3 terminal OH and 2.3 bridging OH per nm²", "note": "3d5/2 of Sn in C4H13N2OSn, bonded to 2 N and O, and to 2 O of the surface; its sort is unchecked against measurements", "r²SCAN": 491.64, "HSE06": 491.79, "PBEsol": 491.42}, {"member": "hydroxylated wurtzite ZnO(0001), with 5.6 bridging OH per nm²", "note": "3d5/2 of Sn in C4H13N2OSn, bonded to 2 N and O, and to 2 O of the surface; its own record has a doubt; its sort is unchecked against measurements", "r²SCAN": 489.29, "HSE06": 489.38, "PBEsol": 489.15}, {"member": "hydroxylated β-Ga₂O₃(010), with 5.8 terminal OH and 5.8 bridging OH per nm²", "note": "3d5/2 of Sn in C4H13N2OSn, bonded to 2 N and O, and to 3 O of the surface; its own record has a doubt; its sort is unchecked against measurements", "r²SCAN": 491.68, "HSE06": 491.86, "PBEsol": 491.4}, {"member": "α-cristobalite SiO₂(101) with 4.9 single silanols per nm²", "note": "3d5/2 of Sn in C4H13N2OSn, bonded to O and 2 N, and to O of the surface; its sort is unchecked against measurements", "r²SCAN": 492.81, "HSE06": 492.95, "PBEsol": 492.6}], "agreement": {"margin": 0.1, "all methods": {"on_each_member's_sign": {"agree": 6, "disagree": 0}, "on_each_pair's_order": {"agree": 14, "disagree": 0, "too_close_to_tell": 1}}, "HSE06 against r²SCAN": {"on_each_member's_sign": {"agree": 6, "disagree": 0}, "on_each_pair's_order": {"agree": 14, "disagree": 0, "too_close_to_tell": 1}, "mean_difference": 0.128, "mean_absolute_difference_as_percent_of_the_mean_size": 0.0, "mean_absolute_difference_in_changes_between_members_as_percent_of_their_mean_size": 2.9}, "PBEsol against r²SCAN": {"on_each_member's_sign": {"agree": 6, "disagree": 0}, "on_each_pair's_order": {"agree": 14, "disagree": 0, "too_close_to_tell": 1}, "mean_difference": -0.195, "mean_absolute_difference_as_percent_of_the_mean_size": 0.0, "mean_absolute_difference_in_changes_between_members_as_percent_of_their_mean_size": 4.5}}}, {"quantity": "N 1s binding energy from the clean face's vacuum level, in eV", "methods_and_checks": ["Plane-wave PAW DFT in VASP 6.6.1, as the difference of total energies with and without a core hole, corrected on a surface for the hole's periodic images. Each functional takes the same structure, which r²SCAN+rVV10 in our DFT code relaxed, mostly from a learned potential's proposal. Each element's binding energies are tied to one measured line, so the functionals' agreement on their size shows little, and it's their changes between members that test them. The runs have a frozen core, and on our test molecules r²SCAN's 2p shifts of Al, Si, P and S were on average 6 to 7% larger than all-electron PySCF's, by up to 0.6 eV, and some metals' were off by as large a share or more. A small shift whose initial- and final-state parts nearly cancel can be off by a larger one. A member with unlike atoms of an element gives the sort that its note names. Unless the quantity names an element, that atom can be of another element from one member to the next, as the one that binds comes first. Outside metals each face has its own zero, its vacuum level, so a change of binding energy between faces includes that of their potentials, and spectra wouldn't show it as it stands. Members can differ in their site and coverage, and their own records have the known errors."], "members": [{"member": "amorphous InGaZnO₄ with 6.9 OH per nm²", "note": "1s of N in C4H13N2OSn, bonded to 2 C and Sn, and to Ga of the surface; its sort is unchecked against measurements", "r²SCAN": 403.33, "HSE06": 403.4, "PBEsol": 403.52}, {"member": "hydroxylated bixbyite In₂O₃(111), with 3.4 bridging OH per nm²", "note": "1s of N in C4H13N2OSn, bonded to 2 C and Sn, and to In of the surface; its sort is unchecked against measurements", "r²SCAN": 402.57, "HSE06": 402.64, "PBEsol": 402.78}, {"member": "hydroxylated monoclinic HfO₂(-111), with 2.3 terminal OH and 2.3 bridging OH per nm²", "note": "1s of N in C4H13N2OSn, bonded to 2 C and Sn, and to Hf of the surface; its sort is unchecked against measurements", "r²SCAN": 403.48, "HSE06": 403.6, "PBEsol": 403.61}, {"member": "hydroxylated wurtzite ZnO(0001), with 5.6 bridging OH per nm²", "note": "1s of N in C4H13N2OSn, bonded to 2 C and Sn, and to Zn of the surface; its own record has a doubt; its sort is unchecked against measurements", "r²SCAN": 401.43, "HSE06": 401.44, "PBEsol": 401.64}, {"member": "hydroxylated β-Ga₂O₃(010), with 5.8 terminal OH and 5.8 bridging OH per nm²", "note": "1s of N in C4H13N2OSn, bonded to 2 C and Sn, and to Ga of the surface; its own record has a doubt; its sort is unchecked against measurements", "r²SCAN": 403.8, "HSE06": 403.92, "PBEsol": 403.9}, {"member": "α-cristobalite SiO₂(101) with 4.9 single silanols per nm²", "note": "1s of N in C4H13N2OSn, bonded to 2 C and Sn; its sort is unchecked against measurements", "r²SCAN": 404.17, "HSE06": 404.27, "PBEsol": 404.32}], "agreement": {"margin": 0.1, "all methods": {"on_each_member's_sign": {"agree": 6, "disagree": 0}, "on_each_pair's_order": {"agree": 14, "disagree": 0, "too_close_to_tell": 1}}, "HSE06 against r²SCAN": {"on_each_member's_sign": {"agree": 6, "disagree": 0}, "on_each_pair's_order": {"agree": 15, "disagree": 0}, "mean_difference": 0.0817, "mean_absolute_difference_as_percent_of_the_mean_size": 0.0, "mean_absolute_difference_in_changes_between_members_as_percent_of_their_mean_size": 4.2}, "PBEsol against r²SCAN": {"on_each_member's_sign": {"agree": 6, "disagree": 0}, "on_each_pair's_order": {"agree": 14, "disagree": 0, "too_close_to_tell": 1}, "mean_difference": 0.165, "mean_absolute_difference_as_percent_of_the_mean_size": 0.0, "mean_absolute_difference_in_changes_between_members_as_percent_of_their_mean_size": 4.7}}}, {"quantity": "O 1s binding energy from the clean face's vacuum level, in eV", "methods_and_checks": ["Plane-wave PAW DFT in VASP 6.6.1, as the difference of total energies with and without a core hole, corrected on a surface for the hole's periodic images. Each functional takes the same structure, which r²SCAN+rVV10 in our DFT code relaxed, mostly from a learned potential's proposal. Each element's binding energies are tied to one measured line, so the functionals' agreement on their size shows little, and it's their changes between members that test them. The runs have a frozen core, and on our test molecules r²SCAN's 2p shifts of Al, Si, P and S were on average 6 to 7% larger than all-electron PySCF's, by up to 0.6 eV, and some metals' were off by as large a share or more. A small shift whose initial- and final-state parts nearly cancel can be off by a larger one. A member with unlike atoms of an element gives the sort that its note names. Unless the quantity names an element, that atom can be of another element from one member to the next, as the one that binds comes first. Outside metals each face has its own zero, its vacuum level, so a change of binding energy between faces includes that of their potentials, and spectra wouldn't show it as it stands. Members can differ in their site and coverage, and their own records have the known errors."], "members": [{"member": "amorphous InGaZnO₄ with 6.9 OH per nm²", "note": "1s of O in C4H13N2OSn, bonded to H and Sn; its sort is unchecked against measurements", "r²SCAN": 535.33, "HSE06": 535.32, "PBEsol": 535.35}, {"member": "hydroxylated bixbyite In₂O₃(111), with 3.4 bridging OH per nm²", "note": "1s of O in C4H13N2OSn, bonded to H and Sn; its sort is unchecked against measurements", "r²SCAN": 535.12, "HSE06": 535.06, "PBEsol": 535.2}, {"member": "hydroxylated monoclinic HfO₂(-111), with 2.3 terminal OH and 2.3 bridging OH per nm²", "note": "1s of O in C4H13N2OSn, bonded to H and Sn, and to Hf of the surface; its sort is unchecked against measurements", "r²SCAN": 537.42, "HSE06": 537.42, "PBEsol": 537.37}, {"member": "hydroxylated wurtzite ZnO(0001), with 5.6 bridging OH per nm²", "note": "1s of O in C4H13N2OSn, bonded to H and Sn, and to Zn of the surface; its own record has a doubt; its sort is unchecked against measurements", "r²SCAN": 534.22, "HSE06": 534.12, "PBEsol": 534.3}, {"member": "hydroxylated β-Ga₂O₃(010), with 5.8 terminal OH and 5.8 bridging OH per nm²", "note": "1s of O in C4H13N2OSn, bonded to H and Sn, and to Ga of the surface; its own record has a doubt; its sort is unchecked against measurements", "r²SCAN": 536.74, "HSE06": 536.73, "PBEsol": 536.66}, {"member": "α-cristobalite SiO₂(101) with 4.9 single silanols per nm²", "note": "1s of O in C4H13N2OSn, bonded to H and Sn; its sort is unchecked against measurements", "r²SCAN": 537.74, "HSE06": 537.75, "PBEsol": 537.72}], "agreement": {"margin": 0.1, "all methods": {"on_each_member's_sign": {"agree": 6, "disagree": 0}, "on_each_pair's_order": {"agree": 15, "disagree": 0}}, "HSE06 against r²SCAN": {"on_each_member's_sign": {"agree": 6, "disagree": 0}, "on_each_pair's_order": {"agree": 15, "disagree": 0}, "mean_difference": -0.0283, "mean_absolute_difference_as_percent_of_the_mean_size": 0.0, "mean_absolute_difference_in_changes_between_members_as_percent_of_their_mean_size": 2.8}, "PBEsol against r²SCAN": {"on_each_member's_sign": {"agree": 6, "disagree": 0}, "on_each_pair's_order": {"agree": 15, "disagree": 0}, "mean_difference": 0.005, "mean_absolute_difference_as_percent_of_the_mean_size": 0.0, "mean_absolute_difference_in_changes_between_members_as_percent_of_their_mean_size": 4.7}}}, {"quantity": "C 1s binding energy from the clean face's vacuum level, in eV", "methods_and_checks": ["Plane-wave PAW DFT in VASP 6.6.1, as the difference of total energies with and without a core hole, corrected on a surface for the hole's periodic images. Each functional takes the same structure, which r²SCAN+rVV10 in our DFT code relaxed, mostly from a learned potential's proposal. Each element's binding energies are tied to one measured line, so the functionals' agreement on their size shows little, and it's their changes between members that test them. The runs have a frozen core, and on our test molecules r²SCAN's 2p shifts of Al, Si, P and S were on average 6 to 7% larger than all-electron PySCF's, by up to 0.6 eV, and some metals' were off by as large a share or more. A small shift whose initial- and final-state parts nearly cancel can be off by a larger one. A member with unlike atoms of an element gives the sort that its note names. Unless the quantity names an element, that atom can be of another element from one member to the next, as the one that binds comes first. Outside metals each face has its own zero, its vacuum level, so a change of binding energy between faces includes that of their potentials, and spectra wouldn't show it as it stands. Members can differ in their site and coverage, and their own records have the known errors."], "members": [{"member": "amorphous InGaZnO₄ with 6.9 OH per nm²", "note": "1s of C in C4H13N2OSn, bonded to 3 H and N; the mean of 2 at 289.64 and 2 at 290.16 in r²SCAN; its sort is unchecked against measurements", "r²SCAN": 289.9, "HSE06": 289.92, "PBEsol": 289.91}, {"member": "hydroxylated bixbyite In₂O₃(111), with 3.4 bridging OH per nm²", "note": "1s of C in C4H13N2OSn, bonded to 3 H and N; its sort is unchecked against measurements", "r²SCAN": 289.73, "HSE06": 289.75, "PBEsol": 289.72}, {"member": "hydroxylated monoclinic HfO₂(-111), with 2.3 terminal OH and 2.3 bridging OH per nm²", "note": "1s of C in C4H13N2OSn, bonded to 3 H and N; its sort is unchecked against measurements", "r²SCAN": 290.84, "HSE06": 290.89, "PBEsol": 290.8}, {"member": "hydroxylated wurtzite ZnO(0001), with 5.6 bridging OH per nm²", "note": "1s of C in C4H13N2OSn, bonded to 3 H and N; its own record has a doubt; its sort is unchecked against measurements", "r²SCAN": 288.73, "HSE06": 288.72, "PBEsol": 288.76}, {"member": "hydroxylated β-Ga₂O₃(010), with 5.8 terminal OH and 5.8 bridging OH per nm²", "note": "1s of C in C4H13N2OSn, bonded to 3 H and N; its own record has a doubt; its sort is unchecked against measurements", "r²SCAN": 290.84, "HSE06": 290.9, "PBEsol": 290.78}, {"member": "α-cristobalite SiO₂(101) with 4.9 single silanols per nm²", "note": "1s of C in C4H13N2OSn, bonded to 3 H and N; its sort is unchecked against measurements", "r²SCAN": 291.22, "HSE06": 291.26, "PBEsol": 291.18}], "agreement": {"margin": 0.1, "all methods": {"on_each_member's_sign": {"agree": 6, "disagree": 0}, "on_each_pair's_order": {"agree": 14, "disagree": 0, "too_close_to_tell": 1}}, "HSE06 against r²SCAN": {"on_each_member's_sign": {"agree": 6, "disagree": 0}, "on_each_pair's_order": {"agree": 14, "disagree": 0, "too_close_to_tell": 1}, "mean_difference": 0.03, "mean_absolute_difference_as_percent_of_the_mean_size": 0.0, "mean_absolute_difference_in_changes_between_members_as_percent_of_their_mean_size": 2.8}, "PBEsol against r²SCAN": {"on_each_member's_sign": {"agree": 6, "disagree": 0}, "on_each_pair's_order": {"agree": 14, "disagree": 0, "too_close_to_tell": 1}, "mean_difference": -0.0183, "mean_absolute_difference_as_percent_of_the_mean_size": 0.0, "mean_absolute_difference_in_changes_between_members_as_percent_of_their_mean_size": 3.8}}}, {"quantity": "shift from the substrate's own line, of a surface atom that the species has changed, in eV", "methods_and_checks": ["Plane-wave PAW DFT in VASP 6.6.1, as the difference of total energies with and without a core hole, corrected on a surface for the hole's periodic images. Each functional takes the same structure, which r²SCAN+rVV10 in our DFT code relaxed, mostly from a learned potential's proposal. Each element's binding energies are tied to one measured line, so the functionals' agreement on their size shows little, and it's their changes between members that test them. The runs have a frozen core, and on our test molecules r²SCAN's 2p shifts of Al, Si, P and S were on average 6 to 7% larger than all-electron PySCF's, by up to 0.6 eV, and some metals' were off by as large a share or more. A small shift whose initial- and final-state parts nearly cancel can be off by a larger one. A member with unlike atoms of an element gives the sort that its note names. Unless the quantity names an element, that atom can be of another element from one member to the next, as the one that binds comes first. Outside metals each face has its own zero, its vacuum level, so a change of binding energy between faces includes that of their potentials, and spectra wouldn't show it as it stands. Members can differ in their site and coverage, and their own records have the known errors."], "members": [{"member": "amorphous InGaZnO₄ with 6.9 OH per nm²", "note": "1s of surface O bonded to Ga and In, and to Sn of the species; its sort is unchecked against measurements", "r²SCAN": 0.36, "HSE06": 0.37, "PBEsol": 0.39}, {"member": "hydroxylated bixbyite In₂O₃(111), with 3.4 bridging OH per nm²", "note": "3d5/2 of surface In bonded to 5 O, and to N of the species; its sort is unchecked against measurements", "r²SCAN": 0.09, "HSE06": 0.1, "PBEsol": 0.08}, {"member": "hydroxylated monoclinic HfO₂(-111), with 2.3 terminal OH and 2.3 bridging OH per nm²", "note": "4f7/2 of surface Hf bonded to 6 O, and to O of the species; its sort is unchecked against measurements", "r²SCAN": 0.19, "HSE06": 0.21, "PBEsol": 0.17}, {"member": "hydroxylated wurtzite ZnO(0001), with 5.6 bridging OH per nm²", "note": "1s of surface O bonded to Zn, and to Sn of the species; its own record has a doubt; its sort is unchecked against measurements. Its polar slab has a field that, by a PBEsol test of one ending, lowers the top's lines against the substrate's own by roughly 0.2 eV, which can be most of a shift.", "r²SCAN": -1.08, "HSE06": -1.02, "PBEsol": -1.1}, {"member": "hydroxylated β-Ga₂O₃(010), with 5.8 terminal OH and 5.8 bridging OH per nm²", "note": "1s of surface O bonded to H, and to Sn of the species; its own record has a doubt; its sort is unchecked against measurements", "r²SCAN": 0.91, "HSE06": 0.89, "PBEsol": 0.84}, {"member": "α-cristobalite SiO₂(101) with 4.9 single silanols per nm²", "note": "1s of surface O bonded to Si, and to Sn of the species; its sort is unchecked against measurements", "r²SCAN": -1.03, "HSE06": -1.03, "PBEsol": -1.01}], "agreement": {"margin": 0.1, "all methods": {"on_each_member's_sign": {"agree": 5, "disagree": 0, "too_close_to_tell": 1}, "on_each_pair's_order": {"agree": 13, "disagree": 0, "too_close_to_tell": 2}}, "HSE06 against r²SCAN": {"on_each_member's_sign": {"agree": 5, "disagree": 0, "too_close_to_tell": 1}, "on_each_pair's_order": {"agree": 13, "disagree": 0, "too_close_to_tell": 2}, "mean_difference": 0.0133, "mean_absolute_difference_as_percent_of_the_mean_size": 3.3, "mean_absolute_difference_in_changes_between_members_as_percent_of_their_mean_size": 3.2}, "PBEsol against r²SCAN": {"on_each_member's_sign": {"agree": 5, "disagree": 0, "too_close_to_tell": 1}, "on_each_pair's_order": {"agree": 13, "disagree": 0, "too_close_to_tell": 2}, "mean_difference": -0.0117, "mean_absolute_difference_as_percent_of_the_mean_size": 4.6, "mean_absolute_difference_in_changes_between_members_as_percent_of_their_mean_size": 4.4}}}]}